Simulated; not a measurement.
{"material": "amorphous B₀.₇Sc₀.₃O₀.₉₁N₀.₃₉ on 4H-SiC", "family": "amorphous insulators on GaN and silicon carbide", "design": {"channel": "4H-SiC", "host": "B", "guest": "Sc", "share": 0.3, "nitrogen": 0.3}, "what": "one periodic stack of amorphous B₀.₇Sc₀.₃O₀.₉₁N₀.₃₉ and 4H-SiC(0001), with two interfaces", "formula": "Sc16B38C120H24N24O57Si120", "method": "Quenched from the melt with the learned potential PET-MAD, and partly relaxed in r²SCAN with the channel's inner planes held. The barriers use this stack's line-up, HSE06 edges for the channel, and dielectric-dependent PBE0 edges for the vibrating glass. The channel is two mirrored halves, whose backs are capped with hydrogen and face each other across a gap.", "check_against_measurements": {"summary": "Barriers for holes were compared with 18 photoemission values from three groups, mostly of simple oxides on GaN. A change of insulator within one group's values was 0.63 eV off, against 1.03 eV for predicting no change, but among the metal oxides alone it was hardly better than predicting no change. Barriers for electrons failed the same check (1.6 eV off, no better than no change), and oxynitrides, the interface's own dipole and the other properties are unchecked.", "properties": {"barrier for holes": {"bar": "missed, with an error in a change of 0.63 eV, where 0.5 was allowed and predicting no change gives 1.03", "least_change_taken_as_resolved": "0.65 eV"}}, "failed": {"barrier for electrons": "an error in a change of 1.63 eV, against a bar of 0.50 and 1.60 for predicting no change"}}, "known_limit": "Against 12 measured cases on GaN and SiC, ten of this method's conduction edges were within about 0.8 eV, as often high as low. MgO's was about 3 eV too low, and that of an oxide of Al and Ti 1.5 eV too high. So a change in the barrier for electrons between insulators was no better than predicting none.", "caveats": ["By our own rule, a cell is partly crystallised if its cations' strongest Bragg peak is over half a perfect crystal's. Glassy ones have 0.15 to 0.4 of it, and some lie between.", "The hybrid's gaps of these glasses can miss those of real films by about 2 eV either way. Silica's is 9.9 eV against a measured 8.9 (Afanas'ev and Stesmans, 2000), and MgO's barriers on GaN are 2.3 eV for holes and 0.1 for electrons, against a measured 1.2 and 2.8 (Supardan and colleagues, 2019)."], "quench_ps": 13.8, "partly_crystallised": false, "strongest_bragg_peak_of_the_cations": 0.143, "barriers_ev": {"electrons": 1.915, "holes": 1.114}, "r2scan_gap_at_one_k_point_ev": 1.181, "largest_force_left_ev_angstrom": 0.069, "structure_from_learned_potential": {"lattice_angstrom": [[9.228, 5.328, 0.0], [-9.228, 5.328, 0.0], [0.0, 0.0, 46.288]], "sites_fractional": [["Si", 0.0043, 0.5013, 0.5917], ["Si", 0.1604, 0.824, 0.5932], ["Si", 0.9997, 0.9972, 0.5912], ["Si", 0.1716, 0.3368, 0.592], ["Si", 0.3361, 0.663, 0.5912], ["Si", 0.3286, 0.1616, 0.5923], ["Si", 0.5031, 0.5075, 0.5909], ["Si", 0.6641, 0.8332, 0.5896], ["Si", 0.4947, 0.9977, 0.5923], ["Si", 0.667, 0.3318, 0.5851], ["Si", 0.8281, 0.667, 0.5939], ["Si", 0.8318, 0.162, 0.5939], ["C", 0.1691, 0.665, 0.5781], ["C", 0.3277, 0.9956, 0.5792], ["C", 0.1662, 0.1667, 0.5786], ["C", 0.3351, 0.4982, 0.5767], ["C", 0.4976, 0.8343, 0.5777], ["C", 0.4986, 0.3333, 0.5798], ["C", 0.668, 0.6684, 0.577], ["C", 0.8332, 0.9986, 0.5781], ["C", 0.665, 0.1638, 0.5788], ["C", 0.8341, 0.5009, 0.5794], ["C", 0.9969, 0.8285, 0.5789], ["C", 0.9992, 0.3316, 0.5796], ["Si", 0.1677, 0.6667, 0.5376], ["Si", 0.3314, 0.9983, 0.538], ["Si", 0.1664, 0.1666, 0.5377], ["Si", 0.3336, 0.4998, 0.5369], ["Si", 0.4988, 0.8332, 0.5373], ["Si", 0.499, 0.3333, 0.5372], ["Si", 0.6673, 0.6675, 0.537], ["Si", 0.8336, 0.9999, 0.5375], ["Si", 0.6666, 0.1656, 0.5372], ["Si", 0.8341, 0.501, 0.5373], ["Si", 0.999, 0.8322, 0.538], ["Si", 0.0003, 0.333, 0.5382], ["C", 0.1667, 0.5, 0.5242], ["C", 0.3333, 0.8333, 0.5242], ["C", 0.1667, 1.0, 0.5242], ["C", 0.3333, 0.3333, 0.5242], ["C", 0.5, 0.6667, 0.5242], ["C", 0.5, 0.1667, 0.5242], ["C", 0.6667, 0.5, 0.5242], ["C", 0.8333, 0.8333, 0.5242], ["C", 0.6667, 1.0, 0.5242], ["C", 0.8333, 0.3333, 0.5242], ["C", 0.0, 0.6667, 0.5242], ["C", 0.0, 0.1667, 0.5242], ["Si", 0.1667, 0.5, 0.4832], ["Si", 0.3333, 0.8333, 0.4832], ["Si", 0.1667, 1.0, 0.4832], ["Si", 0.3333, 0.3333, 0.4832], ["Si", 0.5, 0.6667, 0.4832], ["Si", 0.5, 0.1667, 0.4832], ["Si", 0.6667, 0.5, 0.4832], ["Si", 0.8333, 0.8333, 0.4832], ["Si", 0.6667, 1.0, 0.4832], ["Si", 0.8333, 0.3333, 0.4832], ["Si", 0.0, 0.6667, 0.4832], ["Si", 0.0, 0.1667, 0.4832], ["C", 0.1667, 0.6667, 0.4696], ["C", 0.3333, 0.0, 0.4696], ["C", 0.1667, 0.1667, 0.4696], ["C", 0.3333, 0.5, 0.4696], ["C", 0.5, 0.8333, 0.4696], ["C", 0.5, 0.3333, 0.4696], ["C", 0.6667, 0.6667, 0.4696], ["C", 0.8333, 0.0, 0.4696], ["C", 0.6667, 0.1667, 0.4696], ["C", 0.8333, 0.5, 0.4696], ["C", 0.0, 0.8333, 0.4696], ["C", 0.0, 0.3333, 0.4696], ["Si", 0.1667, 0.6667, 0.4288], ["Si", 0.3333, 0.0, 0.4288], ["Si", 0.1667, 0.1667, 0.4288], ["Si", 0.3333, 0.5, 0.4288], ["Si", 0.5, 0.8333, 0.4288], ["Si", 0.5, 0.3333, 0.4288], ["Si", 0.6667, 0.6667, 0.4288], ["Si", 0.8333, 0.0, 0.4288], ["Si", 0.6667, 0.1667, 0.4288], ["Si", 0.8333, 0.5, 0.4288], ["Si", 0.0, 0.8333, 0.4288], ["Si", 0.0, 0.3333, 0.4288], ["C", 1.0, 0.5, 0.4154], ["C", 0.1667, 0.8333, 0.4154], ["C", 0.0, 0.0, 0.4154], ["C", 0.1667, 0.3333, 0.4154], ["C", 0.3333, 0.6667, 0.4154], ["C", 0.3333, 0.1667, 0.4154], ["C", 0.5, 0.5, 0.4154], ["C", 0.6667, 0.8333, 0.4154], ["C", 0.5, 1.0, 0.4154], ["C", 0.6667, 0.3333, 0.4154], ["C", 0.8333, 0.6667, 0.4154], ["C", 0.8333, 0.1667, 0.4154], ["Si", 1.0, 0.5, 0.3745], ["Si", 0.1667, 0.8333, 0.3745], ["Si", 0.0, 0.0, 0.3745], ["Si", 0.1667, 0.3333, 0.3745], ["Si", 0.3333, 0.6667, 0.3745], ["Si", 0.3333, 0.1667, 0.3745], ["Si", 0.5, 0.5, 0.3745], ["Si", 0.6667, 0.8333, 0.3745], ["Si", 0.5, 1.0, 0.3745], ["Si", 0.6667, 0.3333, 0.3745], ["Si", 0.8333, 0.6667, 0.3745], ["Si", 0.8333, 0.1667, 0.3745], ["C", 0.1667, 0.6667, 0.3608], ["C", 0.3333, 0.0, 0.3608], ["C", 0.1667, 0.1667, 0.3608], ["C", 0.3333, 0.5, 0.3608], ["C", 0.5, 0.8333, 0.3608], ["C", 0.5, 0.3333, 0.3608], ["C", 0.6667, 0.6667, 0.3608], ["C", 0.8333, 0.0, 0.3608], ["C", 0.6667, 0.1667, 0.3608], ["C", 0.8333, 0.5, 0.3608], ["C", 0.0, 0.8333, 0.3608], ["C", 0.0, 0.3333, 0.3608], ["H", 0.1667, 0.6667, 0.3377], ["H", 0.3333, 0.0, 0.3377], ["H", 0.1667, 0.1667, 0.3377], ["H", 0.3333, 0.5, 0.3377], ["H", 0.5, 0.8333, 0.3377], ["H", 0.5, 0.3333, 0.3377], ["H", 0.6667, 0.6667, 0.3377], ["H", 0.8333, 0.0, 0.3377], ["H", 0.6667, 0.1667, 0.3377], ["H", 0.8333, 0.5, 0.3377], ["H", 0.0, 0.8333, 0.3377], ["H", 0.0, 0.3333, 0.3377], ["Si", 0.9972, 0.5012, 0.9979], ["Si", 0.1646, 0.8367, 0.0003], ["Si", 0.9975, 0.0001, 0.9987], ["Si", 0.1633, 0.3343, 0.9991], ["Si", 0.3326, 0.6725, 0.0007], ["Si", 0.334, 0.1721, 0.0], ["Si", 0.503, 0.5067, 0.0012], ["Si", 0.6585, 0.8312, 0.0007], ["Si", 0.4998, 0.005, 0.9998], ["Si", 0.666, 0.3354, 0.0005], ["Si", 0.8296, 0.6708, 0.0024], ["Si", 0.8283, 0.1647, 0.9989], ["C", 0.1638, 0.6674, 0.0126], ["C", 0.3323, 0.0032, 0.0131], ["C", 0.1648, 0.1686, 0.0125], ["C", 0.3316, 0.5028, 0.0123], ["C", 0.497, 0.8374, 0.0143], ["C", 0.4998, 0.3381, 0.0142], ["C", 0.6641, 0.6702, 0.0155], ["C", 0.8296, 0.9985, 0.0126], ["C", 0.6654, 0.1685, 0.0138], ["C", 0.8334, 0.5026, 0.0131], ["C", 0.9996, 0.8359, 0.0142], ["C", 0.9969, 0.3345, 0.0121], ["Si", 0.1658, 0.6664, 0.0541], ["Si", 0.3333, 0.0007, 0.0542], ["Si", 0.1662, 0.167, 0.0539], ["Si", 0.3329, 0.5002, 0.0541], ["Si", 0.4998, 0.8344, 0.0548], ["Si", 0.5, 0.3342, 0.0546], ["Si", 0.6662, 0.6674, 0.0554], ["Si", 0.8327, 0.9996, 0.0539], ["Si", 0.6664, 0.1667, 0.0543], ["Si", 0.8338, 0.5001, 0.0542], ["Si", 0.0002, 0.8342, 0.0546], ["Si", 0.9992, 0.3335, 0.0537], ["C", 0.1667, 0.5, 0.0679], ["C", 0.3333, 0.8333, 0.0679], ["C", 0.1667, 1.0, 0.0679], ["C", 0.3333, 0.3333, 0.0679], ["C", 0.5, 0.6667, 0.0679], ["C", 0.5, 0.1667, 0.0679], ["C", 0.6667, 0.5, 0.0679], ["C", 0.8333, 0.8333, 0.0679], ["C", 0.6667, 1.0, 0.0679], ["C", 0.8333, 0.3333, 0.0679], ["C", 0.0, 0.6667, 0.0679], ["C", 0.0, 0.1667, 0.0679], ["Si", 0.1667, 0.5, 0.1088], ["Si", 0.3333, 0.8333, 0.1088], ["Si", 0.1667, 1.0, 0.1088], ["Si", 0.3333, 0.3333, 0.1088], ["Si", 0.5, 0.6667, 0.1088], ["Si", 0.5, 0.1667, 0.1088], ["Si", 0.6667, 0.5, 0.1088], ["Si", 0.8333, 0.8333, 0.1088], ["Si", 0.6667, 1.0, 0.1088], ["Si", 0.8333, 0.3333, 0.1088], ["Si", 0.0, 0.6667, 0.1088], ["Si", 0.0, 0.1667, 0.1088], ["C", 0.1667, 0.6667, 0.1224], ["C", 0.3333, 0.0, 0.1224], ["C", 0.1667, 0.1667, 0.1224], ["C", 0.3333, 0.5, 0.1224], ["C", 0.5, 0.8333, 0.1224], ["C", 0.5, 0.3333, 0.1224], ["C", 0.6667, 0.6667, 0.1224], ["C", 0.8333, 0.0, 0.1224], ["C", 0.6667, 0.1667, 0.1224], ["C", 0.8333, 0.5, 0.1224], ["C", 0.0, 0.8333, 0.1224], ["C", 0.0, 0.3333, 0.1224], ["Si", 0.1667, 0.6667, 0.1632], ["Si", 0.3333, 0.0, 0.1632], ["Si", 0.1667, 0.1667, 0.1632], ["Si", 0.3333, 0.5, 0.1632], ["Si", 0.5, 0.8333, 0.1632], ["Si", 0.5, 0.3333, 0.1632], ["Si", 0.6667, 0.6667, 0.1632], ["Si", 0.8333, 0.0, 0.1632], ["Si", 0.6667, 0.1667, 0.1632], ["Si", 0.8333, 0.5, 0.1632], ["Si", 0.0, 0.8333, 0.1632], ["Si", 0.0, 0.3333, 0.1632], ["C", 1.0, 0.5, 0.1767], ["C", 0.1667, 0.8333, 0.1767], ["C", 0.0, 0.0, 0.1767], ["C", 0.1667, 0.3333, 0.1767], ["C", 0.3333, 0.6667, 0.1767], ["C", 0.3333, 0.1667, 0.1767], ["C", 0.5, 0.5, 0.1767], ["C", 0.6667, 0.8333, 0.1767], ["C", 0.5, 1.0, 0.1767], ["C", 0.6667, 0.3333, 0.1767], ["C", 0.8333, 0.6667, 0.1767], ["C", 0.8333, 0.1667, 0.1767], ["Si", 1.0, 0.5, 0.2176], ["Si", 0.1667, 0.8333, 0.2176], ["Si", 0.0, 0.0, 0.2176], ["Si", 0.1667, 0.3333, 0.2176], ["Si", 0.3333, 0.6667, 0.2176], ["Si", 0.3333, 0.1667, 0.2176], ["Si", 0.5, 0.5, 0.2176], ["Si", 0.6667, 0.8333, 0.2176], ["Si", 0.5, 1.0, 0.2176], ["Si", 0.6667, 0.3333, 0.2176], ["Si", 0.8333, 0.6667, 0.2176], ["Si", 0.8333, 0.1667, 0.2176], ["C", 0.1667, 0.6667, 0.2312], ["C", 0.3333, 0.0, 0.2312], ["C", 0.1667, 0.1667, 0.2312], ["C", 0.3333, 0.5, 0.2312], ["C", 0.5, 0.8333, 0.2312], ["C", 0.5, 0.3333, 0.2312], ["C", 0.6667, 0.6667, 0.2312], ["C", 0.8333, 0.0, 0.2312], ["C", 0.6667, 0.1667, 0.2312], ["C", 0.8333, 0.5, 0.2312], ["C", 0.0, 0.8333, 0.2312], ["C", 0.0, 0.3333, 0.2312], ["H", 0.1667, 0.6667, 0.2543], ["H", 0.3333, 0.0, 0.2543], ["H", 0.1667, 0.1667, 0.2543], ["H", 0.3333, 0.5, 0.2543], ["H", 0.5, 0.8333, 0.2543], ["H", 0.5, 0.3333, 0.2543], ["H", 0.6667, 0.6667, 0.2543], ["H", 0.8333, 0.0, 0.2543], ["H", 0.6667, 0.1667, 0.2543], ["H", 0.8333, 0.5, 0.2543], ["H", 0.0, 0.8333, 0.2543], ["H", 0.0, 0.3333, 0.2543], ["O", 0.5191, 0.8645, 0.7489], ["N", 0.8011, 0.0863, 0.8535], ["B", 0.9592, 0.3289, 0.9076], ["B", 0.4101, 0.6373, 0.6819], ["Sc", 0.6778, 0.0314, 0.9349], ["Sc", 0.173, 0.3665, 0.7176], ["Sc", 0.3127, 0.9833, 0.6569], ["N", 0.1911, 0.3539, 0.6295], ["B", 0.6277, 0.3575, 0.8463], ["O", 0.4212, 0.8987, 0.6777], ["Sc", 0.7808, 0.1538, 0.8135], ["Sc", 0.6929, 0.5099, 0.9366], ["O", 0.3353, 0.8898, 0.7752], ["O", 0.7029, 0.1352, 0.6871], ["N", 0.2975, 0.1163, 0.7303], ["N", 0.2374, 0.9915, 0.809], ["O", 0.2397, 0.2575, 0.9235], ["N", 0.5706, 0.3964, 0.8253], ["O", 0.7099, 0.5403, 0.7072], ["Sc", 0.0057, 0.0996, 0.7758], ["B", 0.0926, 0.8834, 0.7981], ["O", 0.4264, 0.1462, 0.776], ["B", 0.9421, 0.0691, 0.6994], ["O", 0.2419, 0.2432, 0.6907], ["B", 0.0168, 0.3782, 0.7711], ["O", 0.6167, 0.4154, 0.6545], ["O", 0.1742, 0.2289, 0.7982], ["Sc", 0.3471, 0.2432, 0.8079], ["O", 0.3449, 0.6961, 0.9643], ["O", 0.0411, 0.6932, 0.7353], ["O", 0.8134, 0.1495, 0.9641], ["O", 0.5004, 0.0005, 0.964], ["B", 0.6135, 0.4833, 0.7994], ["B", 0.8118, 0.0953, 0.8831], ["O", 0.0209, 0.6127, 0.8598], ["O", 0.5274, 0.535, 0.9653], ["O", 0.89, 0.9146, 0.8572], ["O", 0.9835, 0.0246, 0.7248], ["N", 0.0149, 0.7496, 0.8152], ["O", 0.8145, 0.6817, 0.9678], ["O", 0.3243, 0.8604, 0.7255], ["O", 0.493, 0.0049, 0.6275], ["N", 0.1643, 0.7429, 0.9025], ["N", 0.7559, 0.5828, 0.7923], ["B", 0.3501, 0.256, 0.9372], ["B", 0.8469, 0.244, 0.6897], ["N", 0.1404, 0.7997, 0.6306], ["Sc", 0.4355, 0.1788, 0.8887], ["B", 0.435, 0.1774, 0.7446], ["O", 0.0479, 0.9167, 0.7732], ["O", 0.644, 0.6597, 0.9233], ["B", 0.4789, 0.4972, 0.754], ["O", 0.4898, 0.4428, 0.7816], ["Sc", 0.639, 0.9896, 0.6551], ["B", 0.2729, 0.4973, 0.641], ["B", 0.1982, 0.8719, 0.8881], ["O", 0.1351, 0.9253, 0.6829], ["B", 0.8798, 0.6562, 0.804], ["Sc", 0.3156, 0.8691, 0.9349], ["O", 0.9475, 0.8619, 0.9027], ["B", 0.0642, 0.5835, 0.739], ["O", 0.4194, 0.1856, 0.6818], ["B", 0.0038, 0.5129, 0.6897], ["O", 0.4804, 0.8276, 0.9242], ["O", 0.9994, 0.9907, 0.9639], ["O", 0.0194, 0.5262, 0.6267], ["N", 0.6554, 0.3337, 0.9637], ["B", 0.7103, 0.6365, 0.7256], ["B", 0.517, 0.2646, 0.9523], ["Sc", 0.1089, 0.8991, 0.7277], ["B", 0.5164, 0.6793, 0.6364], ["N", 0.9664, 0.213, 0.6939], ["O", 0.6369, 0.0256, 0.7869], ["B", 0.142, 0.2877, 0.9364], ["N", 0.8706, 0.3875, 0.6857], ["O", 0.5664, 0.2607, 0.7338], ["B", 0.3767, 0.82, 0.702], ["B", 0.0757, 0.653, 0.6426], ["N", 0.5256, 0.5399, 0.6283], ["B", 0.0664, 0.6093, 0.8887], ["O", 0.536, 0.7128, 0.6674], ["O", 0.2747, 0.9955, 0.9052], ["O", 0.5656, 0.1004, 0.9014], ["N", 0.7777, 0.9563, 0.7551], ["N", 0.4912, 0.3109, 0.9231], ["Sc", 0.6588, 0.3414, 0.6953], ["B", 0.6854, 0.2151, 0.8888], ["Sc", 0.9824, 0.8234, 0.9419], ["O", 0.1618, 0.3378, 0.9638], ["B", 0.0682, 0.74, 0.8448], ["O", 0.063, 0.5225, 0.765], ["N", 0.3558, 0.6395, 0.6276], ["B", 0.648, 0.9475, 0.7649], ["N", 0.8188, 0.1381, 0.6298], ["N", 0.0136, 0.4815, 0.9073], ["N", 0.8148, 0.2178, 0.8988], ["O", 0.0898, 0.5188, 0.7141], ["O", 0.373, 0.6896, 0.7046], ["O", 0.6017, 0.6147, 0.744], ["B", 0.6066, 0.6707, 0.95], ["B", 0.3138, 0.1753, 0.7022], ["Sc", 0.9622, 0.8384, 0.6566], ["O", 0.0367, 0.2705, 0.9181], ["O", 0.8162, 0.9901, 0.9003], ["O", 0.0032, 0.5009, 0.962], ["O", 0.3541, 0.438, 0.7396], ["N", 0.1734, 0.8766, 0.8575], ["O", 0.0688, 0.6358, 0.6722], ["B", 0.9758, 0.5284, 0.9344], ["O", 0.6345, 0.8167, 0.6249], ["B", 0.661, 0.5406, 0.6393], ["O", 0.8788, 0.0205, 0.8117], ["B", 0.8385, 0.9046, 0.7364], ["Sc", 0.3869, 0.33, 0.6551], ["B", 0.2483, 0.0038, 0.8404], ["Sc", 0.9966, 0.1662, 0.6495], ["B", 0.8827, 0.9155, 0.8872], ["O", 0.0073, 0.9987, 0.6266], ["O", 0.0479, 0.2948, 0.753], ["O", 0.3294, 0.1583, 0.6278], ["N", 0.6192, 0.8042, 0.9629], ["B", 0.4788, 0.7752, 0.9509], ["O", 0.8896, 0.9738, 0.6764], ["O", 0.9021, 0.5991, 0.9283], ["B", 0.8566, 0.0011, 0.8407], ["N", 0.3661, 0.1917, 0.9633], ["O", 0.8272, 0.7806, 0.7244], ["O", 0.9344, 0.3169, 0.7945], ["B", 0.3982, 0.8725, 0.7508], ["O", 0.3287, 0.1428, 0.8501], ["O", 0.1608, 0.8353, 0.9644], ["N", 0.66, 0.2978, 0.8677], ["N", 0.8049, 0.6528, 0.6309], ["B", 0.3411, 0.0084, 0.7868], ["O", 0.3057, 0.4993, 0.6716]]}, "structure_after_r2scan": {"lattice_angstrom": [[9.228, 5.328, 0.0], [-9.228, 5.328, 0.0], [0.0, 0.0, 46.288]], "sites_fractional": [["Si", 0.0049, 0.5013, 0.5919], ["Si", 0.1613, 0.8241, 0.5935], ["Si", 0.0008, 0.997, 0.5916], ["Si", 0.1723, 0.3367, 0.5924], ["Si", 0.337, 0.6626, 0.5918], ["Si", 0.3294, 0.1609, 0.5924], ["Si", 0.5041, 0.507, 0.5911], ["Si", 0.6653, 0.8331, 0.5899], ["Si", 0.4966, 0.9982, 0.5925], ["Si", 0.668, 0.3318, 0.5859], ["Si", 0.8292, 0.6673, 0.594], ["Si", 0.8329, 0.1619, 0.5944], ["C", 0.17, 0.665, 0.5782], ["C", 0.3291, 0.9954, 0.5793], ["C", 0.1669, 0.1666, 0.5787], ["C", 0.3358, 0.4983, 0.5769], ["C", 0.4986, 0.8341, 0.5779], ["C", 0.4995, 0.3328, 0.5797], ["C", 0.6685, 0.6682, 0.577], ["C", 0.8343, 0.9984, 0.5783], ["C", 0.6663, 0.1643, 0.5789], ["C", 0.8348, 0.5007, 0.5793], ["C", 0.9982, 0.8291, 0.579], ["C", 0.0001, 0.3318, 0.5797], ["Si", 0.1681, 0.6667, 0.5378], ["Si", 0.3315, 0.998, 0.5381], ["Si", 0.1664, 0.1665, 0.5379], ["Si", 0.3337, 0.4998, 0.5372], ["Si", 0.4987, 0.8331, 0.5375], ["Si", 0.4992, 0.3332, 0.5373], ["Si", 0.6675, 0.6676, 0.5372], ["Si", 0.8338, 0.9997, 0.5378], ["Si", 0.6669, 0.1658, 0.5373], ["Si", 0.8341, 0.5006, 0.5374], ["Si", 0.999, 0.8323, 0.5381], ["Si", 0.0003, 0.3328, 0.5384], ["C", 0.1667, 0.5, 0.5242], ["C", 0.3333, 0.8333, 0.5242], ["C", 0.1667, 1.0, 0.5242], ["C", 0.3333, 0.3333, 0.5242], ["C", 0.5, 0.6667, 0.5242], ["C", 0.5, 0.1667, 0.5242], ["C", 0.6667, 0.5, 0.5242], ["C", 0.8333, 0.8333, 0.5242], ["C", 0.6667, 1.0, 0.5242], ["C", 0.8333, 0.3333, 0.5242], ["C", 0.0, 0.6667, 0.5242], ["C", 0.0, 0.1667, 0.5242], ["Si", 0.1667, 0.5, 0.4832], ["Si", 0.3333, 0.8333, 0.4832], ["Si", 0.1667, 1.0, 0.4832], ["Si", 0.3333, 0.3333, 0.4832], ["Si", 0.5, 0.6667, 0.4832], ["Si", 0.5, 0.1667, 0.4832], ["Si", 0.6667, 0.5, 0.4832], ["Si", 0.8333, 0.8333, 0.4832], ["Si", 0.6667, 1.0, 0.4832], ["Si", 0.8333, 0.3333, 0.4832], ["Si", 0.0, 0.6667, 0.4832], ["Si", 0.0, 0.1667, 0.4832], ["C", 0.1667, 0.6667, 0.4696], ["C", 0.3333, 0.0, 0.4696], ["C", 0.1667, 0.1667, 0.4696], ["C", 0.3333, 0.5, 0.4696], ["C", 0.5, 0.8333, 0.4696], ["C", 0.5, 0.3333, 0.4696], ["C", 0.6667, 0.6667, 0.4696], ["C", 0.8333, 0.0, 0.4696], ["C", 0.6667, 0.1667, 0.4696], ["C", 0.8333, 0.5, 0.4696], ["C", 0.0, 0.8333, 0.4696], ["C", 0.0, 0.3333, 0.4696], ["Si", 0.1667, 0.6667, 0.4288], ["Si", 0.3333, 0.0, 0.4288], ["Si", 0.1667, 0.1667, 0.4288], ["Si", 0.3333, 0.5, 0.4288], ["Si", 0.5, 0.8333, 0.4288], ["Si", 0.5, 0.3333, 0.4288], ["Si", 0.6667, 0.6667, 0.4288], ["Si", 0.8333, 0.0, 0.4288], ["Si", 0.6667, 0.1667, 0.4288], ["Si", 0.8333, 0.5, 0.4288], ["Si", 0.0, 0.8333, 0.4288], ["Si", 0.0, 0.3333, 0.4288], ["C", 1.0, 0.5, 0.4154], ["C", 0.1667, 0.8333, 0.4154], ["C", 0.0, 0.0, 0.4154], ["C", 0.1667, 0.3333, 0.4154], ["C", 0.3333, 0.6667, 0.4154], ["C", 0.3333, 0.1667, 0.4154], ["C", 0.5, 0.5, 0.4154], ["C", 0.6667, 0.8333, 0.4154], ["C", 0.5, 1.0, 0.4154], ["C", 0.6667, 0.3333, 0.4154], ["C", 0.8333, 0.6667, 0.4154], ["C", 0.8333, 0.1667, 0.4154], ["Si", 1.0, 0.5, 0.3745], ["Si", 0.1667, 0.8333, 0.3745], ["Si", 0.0, 0.0, 0.3745], ["Si", 0.1667, 0.3333, 0.3745], ["Si", 0.3333, 0.6667, 0.3745], ["Si", 0.3333, 0.1667, 0.3745], ["Si", 0.5, 0.5, 0.3745], ["Si", 0.6667, 0.8333, 0.3745], ["Si", 0.5, 1.0, 0.3745], ["Si", 0.6667, 0.3333, 0.3745], ["Si", 0.8333, 0.6667, 0.3745], ["Si", 0.8333, 0.1667, 0.3745], ["C", 0.1667, 0.6667, 0.3608], ["C", 0.3333, 0.0, 0.3608], ["C", 0.1667, 0.1667, 0.3608], ["C", 0.3333, 0.5, 0.3608], ["C", 0.5, 0.8333, 0.3608], ["C", 0.5, 0.3333, 0.3608], ["C", 0.6667, 0.6667, 0.3608], ["C", 0.8333, 0.0, 0.3608], ["C", 0.6667, 0.1667, 0.3608], ["C", 0.8333, 0.5, 0.3608], ["C", 0.0, 0.8333, 0.3608], ["C", 0.0, 0.3333, 0.3608], ["H", 0.1667, 0.6667, 0.3377], ["H", 0.3333, 0.0, 0.3377], ["H", 0.1667, 0.1667, 0.3377], ["H", 0.3333, 0.5, 0.3377], ["H", 0.5, 0.8333, 0.3377], ["H", 0.5, 0.3333, 0.3377], ["H", 0.6667, 0.6667, 0.3377], ["H", 0.8333, 0.0, 0.3377], ["H", 0.6667, 0.1667, 0.3377], ["H", 0.8333, 0.5, 0.3377], ["H", 0.0, 0.8333, 0.3377], ["H", 0.0, 0.3333, 0.3377], ["Si", 0.9991, 0.4998, 0.9984], ["Si", 0.1662, 0.8351, 0.0004], ["Si", 0.999, 0.9987, 0.999], ["Si", 0.1656, 0.3331, 0.9996], ["Si", 0.334, 0.6712, 0.0009], ["Si", 0.3353, 0.1703, 0.0001], ["Si", 0.5042, 0.5053, 0.0012], ["Si", 0.6603, 0.8301, 0.001], ["Si", 0.5014, 0.0036, 0.9998], ["Si", 0.6672, 0.3343, 0.0005], ["Si", 0.8305, 0.6694, 0.0024], ["Si", 0.8295, 0.1634, 0.999], ["C", 0.1653, 0.6664, 0.0128], ["C", 0.3336, 0.0018, 0.0132], ["C", 0.1661, 0.1673, 0.0128], ["C", 0.3331, 0.502, 0.0126], ["C", 0.4984, 0.8363, 0.0146], ["C", 0.5006, 0.3369, 0.0142], ["C", 0.6652, 0.6687, 0.0157], ["C", 0.8314, 0.9978, 0.0128], ["C", 0.6669, 0.1677, 0.0139], ["C", 0.8349, 0.5017, 0.0132], ["C", 0.0008, 0.8344, 0.0142], ["C", 0.9984, 0.3329, 0.0123], ["Si", 0.166, 0.6663, 0.0541], ["Si", 0.3335, 0.0003, 0.0541], ["Si", 0.1664, 0.1665, 0.0539], ["Si", 0.3333, 0.5002, 0.0541], ["Si", 0.4999, 0.8343, 0.0548], ["Si", 0.5001, 0.3341, 0.0545], ["Si", 0.6663, 0.6671, 0.0554], ["Si", 0.8328, 0.9993, 0.0539], ["Si", 0.6665, 0.1665, 0.0542], ["Si", 0.8339, 0.4999, 0.0541], ["Si", 0.0004, 0.8338, 0.0545], ["Si", 0.9992, 0.333, 0.0537], ["C", 0.1667, 0.5, 0.0679], ["C", 0.3333, 0.8333, 0.0679], ["C", 0.1667, 1.0, 0.0679], ["C", 0.3333, 0.3333, 0.0679], ["C", 0.5, 0.6667, 0.0679], ["C", 0.5, 0.1667, 0.0679], ["C", 0.6667, 0.5, 0.0679], ["C", 0.8333, 0.8333, 0.0679], ["C", 0.6667, 1.0, 0.0679], ["C", 0.8333, 0.3333, 0.0679], ["C", 0.0, 0.6667, 0.0679], ["C", 0.0, 0.1667, 0.0679], ["Si", 0.1667, 0.5, 0.1088], ["Si", 0.3333, 0.8333, 0.1088], ["Si", 0.1667, 1.0, 0.1088], ["Si", 0.3333, 0.3333, 0.1088], ["Si", 0.5, 0.6667, 0.1088], ["Si", 0.5, 0.1667, 0.1088], ["Si", 0.6667, 0.5, 0.1088], ["Si", 0.8333, 0.8333, 0.1088], ["Si", 0.6667, 1.0, 0.1088], ["Si", 0.8333, 0.3333, 0.1088], ["Si", 0.0, 0.6667, 0.1088], ["Si", 0.0, 0.1667, 0.1088], ["C", 0.1667, 0.6667, 0.1224], ["C", 0.3333, 0.0, 0.1224], ["C", 0.1667, 0.1667, 0.1224], ["C", 0.3333, 0.5, 0.1224], ["C", 0.5, 0.8333, 0.1224], ["C", 0.5, 0.3333, 0.1224], ["C", 0.6667, 0.6667, 0.1224], ["C", 0.8333, 0.0, 0.1224], ["C", 0.6667, 0.1667, 0.1224], ["C", 0.8333, 0.5, 0.1224], ["C", 0.0, 0.8333, 0.1224], ["C", 0.0, 0.3333, 0.1224], ["Si", 0.1667, 0.6667, 0.1632], ["Si", 0.3333, 0.0, 0.1632], ["Si", 0.1667, 0.1667, 0.1632], ["Si", 0.3333, 0.5, 0.1632], ["Si", 0.5, 0.8333, 0.1632], ["Si", 0.5, 0.3333, 0.1632], ["Si", 0.6667, 0.6667, 0.1632], ["Si", 0.8333, 0.0, 0.1632], ["Si", 0.6667, 0.1667, 0.1632], ["Si", 0.8333, 0.5, 0.1632], ["Si", 0.0, 0.8333, 0.1632], ["Si", 0.0, 0.3333, 0.1632], ["C", 1.0, 0.5, 0.1767], ["C", 0.1667, 0.8333, 0.1767], ["C", 0.0, 0.0, 0.1767], ["C", 0.1667, 0.3333, 0.1767], ["C", 0.3333, 0.6667, 0.1767], ["C", 0.3333, 0.1667, 0.1767], ["C", 0.5, 0.5, 0.1767], ["C", 0.6667, 0.8333, 0.1767], ["C", 0.5, 1.0, 0.1767], ["C", 0.6667, 0.3333, 0.1767], ["C", 0.8333, 0.6667, 0.1767], ["C", 0.8333, 0.1667, 0.1767], ["Si", 1.0, 0.5, 0.2176], ["Si", 0.1667, 0.8333, 0.2176], ["Si", 0.0, 0.0, 0.2176], ["Si", 0.1667, 0.3333, 0.2176], ["Si", 0.3333, 0.6667, 0.2176], ["Si", 0.3333, 0.1667, 0.2176], ["Si", 0.5, 0.5, 0.2176], ["Si", 0.6667, 0.8333, 0.2176], ["Si", 0.5, 1.0, 0.2176], ["Si", 0.6667, 0.3333, 0.2176], ["Si", 0.8333, 0.6667, 0.2176], ["Si", 0.8333, 0.1667, 0.2176], ["C", 0.1667, 0.6667, 0.2312], ["C", 0.3333, 0.0, 0.2312], ["C", 0.1667, 0.1667, 0.2312], ["C", 0.3333, 0.5, 0.2312], ["C", 0.5, 0.8333, 0.2312], ["C", 0.5, 0.3333, 0.2312], ["C", 0.6667, 0.6667, 0.2312], ["C", 0.8333, 0.0, 0.2312], ["C", 0.6667, 0.1667, 0.2312], ["C", 0.8333, 0.5, 0.2312], ["C", 0.0, 0.8333, 0.2312], ["C", 0.0, 0.3333, 0.2312], ["H", 0.1667, 0.6667, 0.2543], ["H", 0.3333, 0.0, 0.2543], ["H", 0.1667, 0.1667, 0.2543], ["H", 0.3333, 0.5, 0.2543], ["H", 0.5, 0.8333, 0.2543], ["H", 0.5, 0.3333, 0.2543], ["H", 0.6667, 0.6667, 0.2543], ["H", 0.8333, 0.0, 0.2543], ["H", 0.6667, 0.1667, 0.2543], ["H", 0.8333, 0.5, 0.2543], ["H", 0.0, 0.8333, 0.2543], ["H", 0.0, 0.3333, 0.2543], ["O", 0.5326, 0.8597, 0.7486], ["N", 0.8126, 0.0831, 0.8529], ["B", 0.9658, 0.3282, 0.9078], ["B", 0.4166, 0.6358, 0.6822], ["Sc", 0.6833, 0.0279, 0.9347], ["Sc", 0.1854, 0.366, 0.7171], ["Sc", 0.3176, 0.9821, 0.6566], ["N", 0.1932, 0.3531, 0.6299], ["B", 0.6432, 0.3549, 0.8451], ["O", 0.426, 0.8979, 0.6778], ["Sc", 0.7933, 0.1504, 0.8129], ["Sc", 0.694, 0.5058, 0.9357], ["O", 0.3491, 0.8808, 0.7759], ["O", 0.71, 0.134, 0.6874], ["N", 0.3069, 0.1156, 0.7299], ["N", 0.2501, 0.9852, 0.8083], ["O", 0.2369, 0.2457, 0.924], ["N", 0.5857, 0.3875, 0.8231], ["O", 0.721, 0.5403, 0.7047], ["Sc", 0.0216, 0.0988, 0.7751], ["B", 0.1055, 0.8778, 0.7974], ["O", 0.4387, 0.1367, 0.7747], ["B", 0.9489, 0.0676, 0.6996], ["O", 0.2464, 0.2382, 0.6901], ["B", 0.0306, 0.3764, 0.7706], ["O", 0.6219, 0.4102, 0.6528], ["O", 0.1899, 0.2249, 0.7976], ["Sc", 0.3633, 0.2382, 0.8065], ["O", 0.3483, 0.696, 0.9647], ["O", 0.054, 0.6911, 0.7347], ["O", 0.8141, 0.1466, 0.9643], ["O", 0.5034, 0.9977, 0.9642], ["B", 0.6302, 0.4723, 0.7969], ["B", 0.8248, 0.0939, 0.8826], ["O", 0.0272, 0.6092, 0.8599], ["O", 0.5308, 0.534, 0.9654], ["O", 0.9098, 0.919, 0.8568], ["O", 0.9941, 0.0245, 0.7247], ["N", 0.0271, 0.7451, 0.8147], ["O", 0.815, 0.681, 0.9679], ["O", 0.3386, 0.8627, 0.7261], ["O", 0.4966, 0.0056, 0.6277], ["N", 0.1657, 0.7413, 0.9029], ["N", 0.7734, 0.5692, 0.7901], ["B", 0.3496, 0.2463, 0.937], ["B", 0.8549, 0.2432, 0.6898], ["N", 0.1433, 0.7998, 0.6307], ["Sc", 0.4459, 0.1774, 0.8879], ["B", 0.4456, 0.1727, 0.7435], ["O", 0.0616, 0.9124, 0.7725], ["O", 0.6497, 0.6596, 0.9235], ["B", 0.4952, 0.4928, 0.7524], ["O", 0.5056, 0.4347, 0.7794], ["Sc", 0.6429, 0.9896, 0.6555], ["B", 0.2763, 0.4963, 0.6414], ["B", 0.2048, 0.8699, 0.8878], ["O", 0.1409, 0.9243, 0.6827], ["B", 0.8957, 0.6468, 0.8023], ["Sc", 0.3189, 0.8665, 0.9348], ["O", 0.9581, 0.8593, 0.9025], ["B", 0.0759, 0.5806, 0.7385], ["O", 0.4265, 0.1848, 0.6813], ["B", 0.0127, 0.5111, 0.6893], ["O", 0.484, 0.8254, 0.9243], ["O", 0.0023, 0.9881, 0.9643], ["O", 0.0222, 0.526, 0.6268], ["N", 0.6579, 0.3336, 0.9638], ["B", 0.7246, 0.6348, 0.724], ["B", 0.5196, 0.2623, 0.9522], ["Sc", 0.1178, 0.8967, 0.7278], ["B", 0.5204, 0.6787, 0.6368], ["N", 0.973, 0.2111, 0.6943], ["O", 0.6465, 0.0091, 0.7885], ["B", 0.1462, 0.2837, 0.9373], ["N", 0.8795, 0.3862, 0.6853], ["O", 0.5768, 0.2592, 0.7328], ["B", 0.3852, 0.8201, 0.7022], ["B", 0.0807, 0.6535, 0.6426], ["N", 0.5294, 0.5394, 0.6285], ["B", 0.0697, 0.6073, 0.889], ["O", 0.5425, 0.7102, 0.6679], ["O", 0.2853, 0.9945, 0.9046], ["O", 0.5768, 0.1015, 0.9016], ["N", 0.7895, 0.9479, 0.7554], ["N", 0.4918, 0.3056, 0.9232], ["Sc", 0.666, 0.3376, 0.6941], ["B", 0.6958, 0.2141, 0.8881], ["Sc", 0.985, 0.82, 0.9421], ["O", 0.1724, 0.3371, 0.9645], ["B", 0.0782, 0.736, 0.8443], ["O", 0.0752, 0.5203, 0.7645], ["N", 0.3592, 0.6385, 0.6282], ["B", 0.6596, 0.9375, 0.7654], ["N", 0.8223, 0.1389, 0.6303], ["N", 0.0191, 0.4808, 0.9079], ["N", 0.8255, 0.2161, 0.8977], ["O", 0.098, 0.514, 0.7135], ["O", 0.3804, 0.6893, 0.7048], ["O", 0.6193, 0.612, 0.7432], ["B", 0.6124, 0.6704, 0.9502], ["B", 0.3208, 0.1729, 0.7018], ["Sc", 0.9662, 0.8372, 0.657], ["O", 0.0396, 0.271, 0.9203], ["O", 0.831, 0.9905, 0.8999], ["O", 0.0086, 0.4986, 0.9627], ["O", 0.3708, 0.4385, 0.7378], ["N", 0.1835, 0.8729, 0.857], ["O", 0.0767, 0.6361, 0.6723], ["B", 0.9813, 0.526, 0.9351], ["O", 0.6371, 0.8168, 0.6252], ["B", 0.6654, 0.5387, 0.6388], ["O", 0.8982, 0.0238, 0.8112], ["B", 0.8508, 0.9004, 0.736], ["Sc", 0.392, 0.3281, 0.6549], ["B", 0.2602, 0.9988, 0.8396], ["Sc", 0.0013, 0.1663, 0.6499], ["B", 0.8978, 0.9168, 0.8867], ["O", 0.0105, 0.9983, 0.627], ["O", 0.0645, 0.2944, 0.7527], ["O", 0.3304, 0.157, 0.6278], ["N", 0.6218, 0.8022, 0.9633], ["B", 0.4822, 0.7735, 0.951], ["O", 0.8931, 0.9717, 0.6768], ["O", 0.9046, 0.5941, 0.9295], ["B", 0.8734, 0.0027, 0.8402], ["N", 0.3685, 0.1869, 0.9634], ["O", 0.8433, 0.7786, 0.7235], ["O", 0.9495, 0.3137, 0.7941], ["B", 0.4121, 0.8678, 0.7512], ["O", 0.3437, 0.1381, 0.849], ["O", 0.1638, 0.8339, 0.9646], ["N", 0.6701, 0.2995, 0.868], ["N", 0.8086, 0.6529, 0.6311], ["B", 0.3531, 0.0007, 0.786], ["O", 0.3121, 0.4972, 0.6719]]}, "definitions": "The barrier for holes is the channel's valence edge less the insulator's, and that for electrons is the insulator's conduction edge less the channel's. By our own rule, the glass's valence edge passes over one filled level for every 20 anions, which in oxides usually puts it 0.2 to 0.7 eV under the highest, and with nitrogen can put it further. Its conduction edge passes over up to as many empty levels that are spread over fewer than ten atoms.", "run_times": ["r²SCAN and HSE06 on the channel's crystal (8 atoms): 8 s on 16 vCPUs (Intel Xeon).", "melt, quench and vibrations of the glass with PET-MAD, 6 runs (129 atoms): 2,625 to 3,085 s each on 4 vCPUs (AMD EPYC).", "r²SCAN relaxation of the glass in the DFT code, 6 runs (129 atoms): 164 to 560 s each on 16 vCPUs (AMD EPYC, Intel Xeon).", "levels of the glass in the DFT code, once with HSE06 and twice with dielectric-dependent PBE0, 6 runs (129 atoms): 253 to 499 s each on 16 vCPUs (AMD EPYC).", "melt and quench of the insulator on the channel with PET-MAD, 10 runs (303 atoms): 609 to 1,856 s each on 16 vCPUs (AMD EPYC, Intel Xeon).", "r²SCAN relaxation of the stack in the DFT code, 10 runs (399 atoms): 213 to 675 s each on 16 vCPUs (Intel Xeon)."]}